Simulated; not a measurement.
{"formula": "Sr2CoPtN", "space_group": "P4/mmm", "property": "magnetic moments under pressure", "method": {"name": "r²SCAN, from cells of slightly less and more volume with the shape and atoms relaxed, at 0 K", "program": "dft", "known_error": "In our tests of r²SCAN on three strongly magnetic metals, the net moment's fall with pressure was within 12% of the measured one in two of them, but three times too small in YFe₂, and in 29 crystals whose d ln m/d ln V was 1 or more, another meta-GGA found no magnetic order in half, and typically differed by a factor of two in the rest."}, "notes": ["The values leave out spin–orbit coupling.", "The remaining notes are on the crystal's structure and ground state.", "r²SCAN can give a metal moments that are too large, or that the real one lacks, and can choose the wrong order."], "caution": "The crystal's structure or ground state is in some doubt; see the notes after the results.", "values": {"log_moment_slope_with_log_volume": 0.75, "hydrostatic_bulk_modulus_GPa": 75.2}, "structure": {"cell": {"a": 5.331, "c": 3.557}, "sites": [["Sr", "2e", 0, 0.5, 0.5], ["Co", "1a", 0, 0, 0], ["Pt", "1c", 0.5, 0.5, 0], ["N", "1b", 0, 0, 0.5]], "relaxed_in": "r²SCAN", "starting_structure": "a calculated one from the Alexandria database"}, "ground_state": {"method": "r²SCAN", "program": "dft", "energy_above_hull_meV_per_atom": 52, "magnetic_order": "antiferromagnetic"}, "notes_on_the_results": {"notes": ["With 2% less and more volume (steps of 0.02 in ln V), and the shape and atoms relaxed, in the same magnetic order, the pressure changes by +1.57 and −1.44 GPa, which is a bulk modulus of 75.2 GPa. Each 1% of volume changes a by 0.40% and c by 0.20%.", "The integral of the spin density's size, which is 0.40 μB per atom, changes by −1.52% when squeezed and by +1.50% when stretched, so d ln m/d ln V is 0.75.", "The remaining notes are on the crystal's structure and ground state.", "The ground state's bands, in r²SCAN, touch or overlap only slightly, and that functional can close a real gap.", "Spin–orbit coupling takes the ground state's density of states at the Fermi level from 0.03 to 0.08 per eV per atom."]}, "run_times": {"this_property": ["r²SCAN relaxation in a fixed cell, 6 runs (10 atoms, 504 k-points, spin-polarised, 1 step): 11 to 35 s each on 16 vCPUs, summing to 1.7 min."]}}